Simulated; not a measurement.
{"formula": "ZnRh2O4", "space_group": "Fd-3m", "property": "point defect", "of": {"defect": "interstitial H"}, "method": {"name": "DD-RSH-CAM supercell at one k-point, with the atoms held where r²SCAN left them after a search in PBEsol, and corrected for its size", "program": "VASP 6.6.1, with our DFT code for the band gap and the permittivities, and pydefect 0.10.1 for the correction"}, "notes": ["Charges from +1 to −1 were calculated, in a supercell of 84 atoms whose images lie 10.4 Å apart. There, at one mean-value k-point, away from Γ, VASP relaxed eleven defect structures with PBEsol, and then, with r²SCAN, the best at each charge that the defect held. A relaxation stops, often at its first step in the second functional, once it is predicted to gain under 4 meV more in the first or 8 meV in the second, and that gain is counted. One that runs out of steps may have up to 50 meV left. The size correction (after Kumagai and Oba) uses a static permittivity of 11.0.", "VASP then ran DD-RSH-CAM on three of the defect's structures and on the perfect cell, with the atoms held. Those are the states that were stable in r²SCAN or might become so, and the hybrid hasn't tested any other charge. The valence-band top is the perfect cell's highest level, moved by r²SCAN's step from its k-point to the true top, and the gap of 3.7 eV is DD-RSH-CAM's by our DFT code. DD-RSH-CAM's share of exact exchange falls from 100% at short range to 14% at long range, which is the inverse of the crystal's electronic permittivity, and is half way between at 0.3 Å. Where a band edge is made of d levels whose shell isn't full, DD-RSH-CAM's gap can be far too wide: by 1 to 3 eV in the monoxides from MnO to NiO (Liu et al., 2020, J. Phys.: Condens. Matter 32, 015502). In our tests it is 0.7 eV too wide in TiO₂, whose shell is empty, and in LiCoO₂, whose cobalt has no moment, it is 6.5 eV where HSE06 gives 4.2.", "Only its likeliest places were calculated, so a lower one may have been missed. Only the nearest neighbours are listed, so longer bonds may be left out.", "The remaining notes are on the crystal's structure and ground state.", "The gap of an oxide of Zn, Cd, In or tetravalent Sn in r²SCAN is often half the real one."], "structure": {"origin_choice": 2, "cell": {"a": 8.521}, "sites": [["Zn", "8a", 0.125, 0.125, 0.125], ["Rh", "16d", 0.5, 0.5, 0.5], ["O", "32e", 0.2599, 0.2599, 0.2599]], "relaxed_in": "r²SCAN", "starting_structure": "a measured one from the Crystallography Open Database"}, "values": {"host_band_gap_eV": 3.69, "stable_charges": [1, 0, -1], "transition_levels": [{"charges": "+1/0", "above_valence_band_eV": 2.22, "below_conduction_band_eV": 1.47}, {"charges": "0/-1", "above_valence_band_eV": 3.33, "below_conduction_band_eV": 0.35}]}, "ground_state": {"method": "r²SCAN", "program": "our DFT code", "energy_above_hull_meV_per_atom": 0, "magnetic_order": "none"}, "notes_on_the_results": {"notes": ["As the Fermi level rises through the gap, the defect's charge goes from +1 to 0, then −1. (+1/0) lies 2.22 eV above the valence-band top and 1.47 eV below the conduction-band bottom. (0/−1) lies 3.33 eV above the valence-band top and 0.35 eV below the conduction-band bottom.", "Counting from the valence-band top, the study from r²SCAN's energies, in HSE06's gap of 2.9 eV, has (+1/0) at 1.93 eV; (0/−1) at 2.14 eV. That puts (+1/0) 0.97 eV and (0/−1) 0.77 eV below HSE06's conduction-band bottom.", "At a charge of +1, it has 1 O at 0.98 Å. At a charge of 0, with one unpaired electron and 82% of the atoms' spin on one Rh, it has 1 O at 0.98 Å. At a charge of −1, it has 2 Zn at 1.70 Å."], "on_the_method": {"known_error": "This sort of defect wasn't checked systematically, but donors' levels deeper than 0.1 eV were 0.4 eV from measured ones on average, and anion vacancies' 0.2 eV."}}, "run_times": {"this_property": ["Our DFT code, r²SCAN DFPT permittivity and Born charges with their ground state (14 atoms, 5×5×5 k-mesh, further k-points of its own for the field's response): 18 s on 16 vCPUs (AMD EPYC).", "Our DFT code, RPA@r²SCAN dielectric matrix at one q-point with its ground state (14 atoms, 4 k-points, 645 empty bands, 150 eV screening cutoff): 8 s on 16 vCPUs (Intel Xeon).", "Our DFT code, DD-RSH-CAM single point (14 atoms, 5×5×5 k-mesh): 21 s on 16 vCPUs (Intel Xeon 6975P-C).", "Our DFT code, DD-RSH-CAM's screened stand-in single point with band energies (14 atoms, 5×5×5 k-mesh, bands at 3 k-points): 75 s on 16 vCPUs (AMD EPYC).", "Our DFT code, r²SCAN single point (14 atoms, 4×4×4 k-mesh): 4 s on 4 vCPUs (AMD EPYC 9R14).", "Our DFT code, HSE06 single point with band energies (14 atoms, 5×5×5 k-mesh, bands at 3 k-points): 57 s on 16 vCPUs (AMD EPYC).", "Our DFT code, r²SCAN single point with band energies (14 atoms, 5×5×5 k-mesh, bands at 4 k-points): 7 s on 4 vCPUs (AMD EPYC).", "Our DFT code, r²SCAN DFPT Γ-point phonons, permittivity and Born charges with their ground state (14 atoms, 5×5×5 k-mesh, further k-points of its own for the field's response): 37 s on 16 vCPUs (AMD EPYC).", "pydefect, finite-size charge corrections, 13 runs: 2 to 4 s each on 4 vCPUs, summing to 37 s.", "Its runs, timed or not, include those on the perfect crystal, and the semilocal search for the defect's structures."]}}